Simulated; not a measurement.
{"formula": "CrPd3", "space_group": "Pm-3m", "property": "plasma frequency and Fermi velocity", "method": {"name": "r²SCAN", "program": "The DFT code and BoltzTraP2 26.3.1", "known_error": "In our tests on 28 metals, its plasma frequencies missed the measured ones by 13% in the median and were mostly too high, most of all in the magnets Fe and FeSn, at 1.7 and 2.6 times the measured."}, "notes": ["BoltzTraP2 interpolated the bands from 969 irreducible k-points. The sums over the Fermi surface are at 300 K, without spin–orbit coupling. The plasma frequency is Drude's, unscreened. All electrons are taken to have one mean free path λ, which isn't calculated. Correlations that make electrons heavier are left out.", "These are the figures of the magnetic order that is given, and can change much with that order.", "The remaining notes are on the crystal's structure and ground state.", "r²SCAN can give a metal moments that are too large, or that the real one lacks, and can choose the wrong order."], "structure": {"cell": {"a": 3.892}, "sites": [["Cr", "1a", 0, 0, 0], ["Pd", "3c", 0, 0.5, 0.5]], "relaxed_in": "r²SCAN", "starting_structure": "a calculated one from the Materials Project"}, "values": {"plasma_frequency_eV": 4.79, "rms_fermi_velocity_1e5_m_per_s": 3.19, "resistivity_times_mean_free_path_1e-16_ohm_m2": 7.82}, "ground_state": {"method": "r²SCAN", "program": "dft", "energy_above_hull_meV_per_atom": 0, "magnetic_order": "antiferromagnetic"}, "run_times": {"this_property": ["r²SCAN single point with band energies, 2 runs (8 atoms, 9×9×9 k-mesh, spin-polarised): 14 s (bands at 35 k-points) and 22 s (bands at 72 k-points) on 4 vCPUs (AMD EPYC).", "r²SCAN single point with band energies, 8 runs (8 atoms, 9×9×9 k-mesh, spin-polarised): from 13 s (bands at 413 k-points) to 21 s (bands at 484 k-points) on 16 vCPUs (AMD EPYC), summing to 2.3 min.", "BoltzTraP2, band interpolation and Boltzmann transport, 5 runs (8 atoms, 30 bands): from 15 s (72 irreducible k-points) to 44 s (969 irreducible k-points) on 4 vCPUs (AMD EPYC), summing to 2.0 min.", "Together these used 47 vCPU-minutes."]}}